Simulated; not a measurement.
{"fragment": "N2O", "formula": "N2O", "covered_by": "PF3*, 3 in the cell, or 2.9 a nm²", "face": "Ru(0001)", "about": "Part of a network of reactions for the thermal atomic layer deposition of Ru on itself. The slab was cut from the crystal at rev-vdW-DF2's lattice (a = 2.711, c = 4.276 Å), and is 6.4 Å thick, with its lowest 50% of atoms held. In rev-vdW-DF2's tests of this slab with Cl, CO and an adatom, a finer k-mesh than the energies' moved an energy of adsorption by up to 0.01 eV (0.5%), a wider cell (where the site was the same) by 0.01 eV (0.6%), and more held layers by 0.07 eV (3.3%), where the percentages are of those energies' mean size.", "method": "Plane-wave PAW DFT in our DFT code. rev-vdW-DF2 made the structures and vibrations, from starts that learned potentials proposed, and r²SCAN+rVV10, optB88-vdW and RPBE are single points on those structures. optB88-vdW is close kin to rev-vdW-DF2, so their agreement shows little. RPBE has no dispersion, so it binds large fragments too weakly, to the slab and to each other. A star marks what is adsorbed. Energies are electronic, with no zero-point energy unless they say so. PET-MAD ran with D3 dispersion. The slab is Ru64, with its lowest 32 atoms held, in a cell of 1.02 nm² by 25 Å, with a dipole correction. Its k-mesh is 2×2 shifted for structures and 3×3 shifted for energies, which are extrapolated from a Gaussian smearing of 0.2 eV. Each energy had a search for lower electronic states. rev-vdW-DF2's also tested for a magnet, and the other methods have spin only where it found one. In a bond or a structure the slab's atoms are marked (s) and the layer's (l), and z is from the slab's highest atom under the layer alone. Atoms count as bonded within 1.22 times the sum of their covalent radii plus 0.1 Å, and hollows of different stacking aren't told apart. Wavenumbers are with the slab held still, so by the reduced mass the stretch of a bond to one of its atoms is too low, by up to about half where that atom is much the lighter. The layer is held still too, so the stretch of a heavy atom's bond to one of its light atoms can be several times too low. The layer's copies are spectators, and whatever the equation names is added to them. Every structure has that same count, which stay whole on the slab but are arranged anew, and its energy is taken against the layer alone, as its own search arranged it, which needn't be the lowest way. What is added can squeeze the spectators into the rest of a small cell, which can cost more than on a wide face at this coverage. Only a metal atom that is added, bare or in a complex, may bond to spectators, and not if one of its ligands is their like. Any other bond to one counts as another species, and so as another step. Whether such a layer would form, or last at a process's temperature, isn't tested here.", "the_layer_alone_in_rev-vdW-DF2": {"copies_by_their_bonds": {"P to 1 Ru": 3}}, "known_errors": ["Against 9 binding energies of H, O and small molecules on Ru, Rh and Ir, derived from measurements, the mean absolute error was 0.33 eV (29% of the mean size) in rev-vdW-DF2, 0.49 (43%) in r²SCAN+rVV10, 0.33 (29%) in optB88-vdW and 0.29 (25%) in RPBE. In rev-vdW-DF2, all of them were too strong. RPBE's error is mostly that of NH₃ and two alkanes, which it binds too weakly or not at all. In rev-vdW-DF2, 7 differences between them of over 0.2 eV (0.61 on average) were 25% off, and 100% had the right sign. So rev-vdW-DF2 missed our pass mark (0.2 eV and 25%, with differences under 50% off and 85% right in sign). Trends between faces are barely tested. No measured case had a halogen, a precursor or a large ligand, or was on Mo or a compound.", "That check is of clean faces. Among spectators only two values were checked, water's binding among O on Ru and CO's barrier to burning among O on Rh (with 0.44 of a layer, against the measured 0.5), and the mean absolute error was 0.18 eV (20% of the mean size) in rev-vdW-DF2, 0.33 (37%) in r²SCAN+rVV10, 0.18 (21%) in optB88-vdW and 0.27 (30%) in RPBE. These are too few for a pass.", "A lower arrangement may exist. A fragment that is no step's reactant has seldom had such a start.", "Of 161 random states and tops on covered faces, a search twice as long from another seed found one lower by over 0.1 eV for 29 (18%), by 1.12 eV at most, and only a higher one for 25. It found one for 1 of the 2 that had none.", "In 14 random cases with no spin in the narrower cells, VASP's r²SCAN+rVV10 gave the saddles' heights over their two ends within 0.008 eV of this program's on average (1.0% of their mean size), and 0.04 eV at worst."], "search": "The learned potential PET-MAD relaxed 56 starts, and then 32 changes to the lowest. The starts brought the free molecule down onto the layer or into a hole in it, or took its poses from the clean face, so a lower form may lie behind a barrier. Another learned potential relaxed the lowest again. DFT relaxed 6 of the proposed structures.", "reaction": "N2O(g) → N2O*", "its_energy_eV": {"covered": {"rev-vdW-DF2": -1.19, "r²SCAN+rVV10": -1.43, "optB88-vdW": -1.17, "RPBE": 0.1, "range": "1.53 eV, 157% of their mean size (0.26 eV without RPBE)", "signs": "differ, but only by RPBE's"}, "clean": {"rev-vdW-DF2": -1.25, "r²SCAN+rVV10": -1.47, "optB88-vdW": -1.22, "RPBE": -0.2}}, "rise_from_the_clean_face_eV": {"rev-vdW-DF2": 0.06, "r²SCAN+rVV10": 0.04, "optB88-vdW": 0.05, "RPBE": 0.3, "range": "0.26 eV, 231% of their mean size (0.02 eV without RPBE)", "signs": "agree"}, "entrance": "PET-MAD pressed the molecule through the layer onto the slab and lifted it off in several ways, and DFT relaxed only the highest point of the lowest one or two, with the height of its centre held and springs that keep its bonds from stretching far, which can raise it. A point whose layer then moved by over 0.8 Å is passed over, so the easiest way in may be lower. It lay 4.4 Å from the slab, and at -0.09 eV against the free molecule in rev-vdW-DF2. So no clear barrier over the gas was seen, but the potential may hide one further in.", "in_rev-vdW-DF2": {"bonded": "N to 3 Ru; N to 1 Ru; O to 1 Ru", "bonded_on_the_clean_face": "N to 3 Ru; N to 1 Ru; O to 1 Ru", "bonds_to_the_slab_Å": {"N1–Ru(s)": [1.99, 2.09, 2.09], "N2–Ru(s)": [2.13], "O3–Ru(s)": [2.08]}, "own_bonds_Å": {"N1–N2": 1.38, "N2–O3": 1.38}, "bader_charge_e": -1.16, "bader_charges_e": {"N1": -0.61, "N2": 0.02, "O3": -0.58}, "work_function_eV": {"the_layer_alone": 5.68, "with_it": 5.82}, "wavenumbers_cm-1": "169 205 309 349 435 458 667 694 854", "to_the_nearest_spectators_Å": ["O3–P(l) 3.20", "N2–P(l) 3.40", "O3–P(l) 3.61"], "structure_Å": "N1 0.00 0.00 1.18; N2 -0.35 1.13 1.88; O3 -1.72 1.30 1.89; Ru(s) -1.25 -0.85 -0.11; Ru(s) 1.54 -0.77 -0.01; Ru(s) 0.17 1.62 -0.13; Ru(s) -2.48 1.56 -0.02; P(l) -3.98 -0.95 2.21; P(l) 1.65 3.86 2.19; P(l) -3.99 4.09 2.19"}, "doubts": ["Some of these results are doubtful; see the notes after them."], "notes_on_the_results": {"doubts": ["In rev-vdW-DF2 2 of 5 starts of N2O* on the clean face didn't stay as they were. The lowest of those became N2* + O*, 2.79 eV below the given state, which may be short-lived."]}, "run_times": ["a search for a fragment's layers with the learned potential PET-MAD (96 atoms): 1,696 s on 16 vCPUs (AMD EPYC).", "anneals by molecular dynamics, and relaxations with a learned potential, and not DFT (76 atoms): 89 s on one shared H100.", "relaxations with a learned potential, and not DFT, 2 runs (76 to 79 atoms): 1 to 2 s each on one shared H100.", "rev-vdW-DF2 relaxation of a slab in our DFT code, 10 runs (76 to 79 atoms): 71 to 446 s each on 16 vCPUs (AMD EPYC, Intel Xeon).", "rev-vdW-DF2 single point on a slab in our DFT code, with a search for lower electronic states, 5 runs (76 to 79 atoms): 37 to 899 s each on 16 vCPUs (AMD EPYC, Intel Xeon).", "a search for a fragment's poses with the learned potential PET-MAD (67 atoms): 562 s on 16 vCPUs (AMD EPYC).", "a search for a fragment's poses among spectators with the learned potential PET-MAD (79 atoms): 731 s on 16 vCPUs (AMD EPYC).", "r²SCAN+rVV10 single point on a slab in our DFT code, with a search for lower electronic states, 3 runs (76 to 79 atoms): 176 to 471 s each on 16 vCPUs (AMD EPYC, Intel Xeon).", "optB88-vdW single point on a slab in our DFT code, with a search for lower electronic states, 3 runs (76 to 79 atoms): 52 to 59 s each on 16 vCPUs (AMD EPYC).", "RPBE single point on a slab in our DFT code, with a search for lower electronic states, 3 runs (76 to 79 atoms): 43 to 227 s each on 16 vCPUs (AMD EPYC, Intel Xeon).", "rev-vdW-DF2 force constants of an adsorbate by finite differences in our DFT code (79 atoms): 664 s on 16 vCPUs (Intel Xeon).", "rev-vdW-DF2 relaxation with a molecule's height held in our DFT code, with the learned potential PET-MAD choosing the steps, 2 runs (79 atoms): 55 to 160 s each on 16 vCPUs (AMD EPYC)."]}